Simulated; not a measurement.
{"formula": "Sn2S3", "space_group": "Pnma", "property": "quasiparticle band gap", "method": {"name": "G₀W₀ from r²SCAN, without phonons or spin–orbit coupling, but for the values that name the coupling", "program": "dft", "known_error": "In our tests on 16 semiconductors with heavy atoms, none an oxide, G₀W₀ from r²SCAN missed the measured band gap by 0.2 eV on average without spin–orbit coupling, and by 0.13 with it."}, "notes": ["For the gap with spin–orbit coupling, each band edge is moved as the coupling moves it in r²SCAN.", "The DFT code gives the quasiparticle levels, and our own scripts extrapolate them in plane waves and k-points and interpolate them onto a denser mesh of k-points.", "Coordinates of k are in the reciprocal axes of the conventional cell."], "structure": {"cell": {"a": 8.974, "b": 3.758, "c": 14.084}, "sites": [["Sn", "4c", 0.0213, 0.25, 0.1682], ["Sn", "4c", 0.163, 0.25, 0.5517], ["S", "4c", 0.0199, 0.25, 0.3935], ["S", "4c", 0.1633, 0.25, 0.996], ["S", "4c", 0.2844, 0.25, 0.7122]], "relaxed_in": "r²SCAN+rVV10", "starting_structure": "a measured one from the Crystallography Open Database"}, "values": {"band_gap_eV": 1.46, "gap_type": "indirect", "valence_top_at": "near k = (0.16, 0, 0.04)", "conduction_bottom_at": "zone-boundary point k = (0, 0.5, 0.5)", "least_direct_gap_eV": 1.56, "least_direct_gap_at": "zone-boundary point k = (0, 0, 0.5)", "numerical_error_eV": 0.06, "quasiparticle_weight_at_valence_top": 0.76, "quasiparticle_weight_at_conduction_bottom": 0.78, "gap_between_the_same_states_in_r²SCAN_eV": 0.84, "gap_between_the_same_states_with_bare_exchange_eV": 5.9, "band_gap_with_spin_orbit_eV": 1.45, "least_direct_gap_with_spin_orbit_eV": 1.56}, "measured": ["The measured band gap is 1.1 ± 0.15 eV, at an unstated temperature, by photoemission and inverse photoemission, on a single crystal, taken here to be of the form with space group Pnma (Whittles et al., Chemistry of Materials, 2016).", "A measured gap includes the effects of vibrations and of spin–orbit coupling, which usually narrow it, and an optical one is lower again by the exciton's binding. Where the gap is indirect, a value that isn't said to be direct or indirect may be the lowest direct gap.", "Measured: band gap 1.1 eV.", "Measured: band gap 1.15 eV (powder, optical measurement)."], "ground_state": {"method": "r²SCAN+rVV10", "program": "dft", "energy_above_hull_meV_per_atom": 0, "band_gap_eV": 0.82, "band_gap_with_spin_orbit_eV": 0.82, "magnetic_order": "none"}, "notes_on_the_results": {"notes": ["G₀W₀ starts from r²SCAN without rVV10, whose gap on this structure is 0.84 eV.", "On 12 k-points, with the screening and the empty bands cut off at 100 eV, G₀W₀'s gap is an unconverged 1.43 eV. Extrapolating the mesh, from 6 and 12 points, changes that by −0.03 eV. Extrapolating the basis, by runs with harder PAW files and cutoffs of up to 260 eV on a coarser mesh, and by a remainder that is fitted to higher cutoffs in small cells, changes it by +0.05 eV. An edge lies between the mesh's points, where the correction is interpolated. The numerical error is about ±0.06 eV, mostly from the basis.", "Spin–orbit coupling changes r²SCAN's gap by under 0.02 eV."]}, "run_times": {"this_property": ["G₀W₀@r²SCAN quasiparticle energies with their ground state, 3 runs (20 atoms): from 17 s (2 k-points, 1,170 bands, 100 eV screening cutoff) to 38 s (6 k-points, 1,170 bands, 100 eV screening cutoff) on 4 vCPUs (AMD EPYC), summing to 89 s.", "G₀W₀@r²SCAN quasiparticle energies with their ground state, 2 runs (20 atoms): 34 s (12 k-points, 1,170 bands, 100 eV screening cutoff) and 34 s (2 k-points, 2,410 bands, 165 eV screening cutoff) on 16 vCPUs (AMD EPYC).", "G₀W₀@r²SCAN quasiparticle energies with their ground state (20 atoms, 2 k-points, 4,645 bands, 260 eV screening cutoff): 2.0 min on 60 vCPUs (AMD EPYC).", "r²SCAN+rVV10 single point with band energies, 2 runs (20 atoms, 48 k-points): 11 s (bands at 4 k-points) and 20 s (bands at 3 k-points) on 4 vCPUs (AMD EPYC).", "r²SCAN single point, 2 runs (20 atoms): 13 s (20 k-points) and 23 s (84 k-points) on 4 vCPUs (AMD EPYC).", "r²SCAN single point with band energies, 3 runs (20 atoms, 48 k-points): from 8 s (bands at 18 k-points) to 13 s (bands at 75 k-points) on 16 vCPUs (AMD EPYC), summing to 31 s.", "r²SCAN single point with band energies, 2 runs (20 atoms, 48 k-points): 18 s (bands at 2 k-points) and 23 s (bands at 5 k-points) on 4 vCPUs.", "r²SCAN+SOC single point with band energies (20 atoms, 36 k-points, with a search for the band edges over many further k-points): 21 s on 16 vCPUs (AMD EPYC).", "Together these used 2.8 vCPU-hours."]}}